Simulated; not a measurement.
{"formula": "SnO2", "space_group": "P4_2/mnm", "property": "dielectric response", "method": {"name": "r²SCAN perturbation theory, at 0 K", "program": "dft", "known_error": "In our tests against measurements, in r²SCAN, electronic permittivities of main-group and closed-shell compounds were typically 4% too high (65 crystals), and static ones under 20 were 4% off (85, mostly measured at room temperature)."}, "notes": ["The indices and the reflectance, at normal incidence, hold well below the gap and above the vibrations, and the polarisability is by Clausius and Mossotti's relation. A single permittivity is a mean over directions, and the single index and the reflectance follow from the mean electronic permittivity. The principal indices are listed lowest first, and the birefringence is their spread.", "Tensors have x along a and y in the plane of a and b, and a Born tensor is that of the atom at its site's listed position, with a row for each direction of the field.", "The listed frequencies are harmonic, at Γ and transverse, with each degenerate set given once. Stability away from Γ wasn't calculated.", "The values leave out spin–orbit coupling.", "The remaining notes are on the crystal's structure and ground state.", "The gap of an oxide of Zn, Cd, In or tetravalent Sn in r²SCAN is often half the real one."], "values": {"static_permittivity": 11.1, "electronic_permittivity": 4.12, "ionic_permittivity": 7.03, "refractive_index": 2.03, "principal_refractive_indices": [2.0, 2.0, 2.086], "birefringence": 0.086, "reflectance_below_the_gap": 0.115, "electronic_polarisability_Å3_per_formula_unit": 4.41, "static_permittivity_tensor": [[11.9, 0, 0], [0, 11.9, 0], [0, 0, 9.58]], "electronic_permittivity_tensor": [[4.0, 0, 0], [0, 4.0, 0], [0, 0, 4.35]], "born_charges_e": [{"site": "Sn", "mean": 4.27, "tensor": [[4.14, 0.44, 0], [0.44, 4.14, 0], [0, 0, 4.53]]}, {"site": "O", "mean": -2.14, "tensor": [[-2.07, -0.71, 0], [-0.71, -2.07, 0], [0, 0, -2.27]]}], "infrared_active_frequencies_cm-1": [241, 284, 460, 598], "permittivity_that_each_adds": [3.25, 0.87, 1.74, 1.16], "other_optical_frequencies_cm-1": [120, 151, 372, 466, 563, 625, 764], "highest_polar_longitudinal_frequency_cm-1": 743}, "measured": ["The measured highest zone-centre phonon that isn't an LO mode is 781 cm⁻¹ (quoted by Casali et al., Journal of Physics: Condensed Matter, 2013).", "The measured static permittivity is 9.58, along c, from infrared spectra, on a single crystal (quoted by Wang et al., arXiv:2401.12158, 2024).", "The measured static permittivity is 13.5, in the basal plane, from infrared spectra, on a single crystal (quoted by Wang et al., arXiv:2401.12158, 2024).", "The measured electronic permittivity is 4.17, along c, on a single crystal (quoted by Wang et al., arXiv:2401.12158, 2024).", "The measured electronic permittivity is 3.79, in the basal plane, on a single crystal (quoted by Wang et al., arXiv:2401.12158, 2024).", "The measured refractive index is 2.098, for visible light polarised along c (quoted by Fleischer et al., U.S. Geological Survey Bulletin 1627, 1984).", "The measured refractive index is 2.001, for visible light polarised in the basal plane (quoted by Fleischer et al., U.S. Geological Survey Bulletin 1627, 1984).", "A measured frequency includes anharmonicity, which a harmonic one leaves out, and a mode that the measurement doesn't see can lie higher.", "A static permittivity can change greatly with temperature where a phonon is soft.", "An index that is measured with visible or near-infrared light lies above its long-wavelength limit, and the more so the nearer the light is to the gap.", "Measured: electronic permittivity 3.92 (rutile, low temperature).", "Measured: electronic permittivity 4.1 (approximate value).", "Measured: electronic permittivity 4.05 (average over crystal directions).", "Measured: highest zone-centre phonon 782 cm⁻¹ (rutile, single crystal, B2g, Raman active).", "Measured: highest zone-centre phonon 773 cm⁻¹ (rutile (cassiterite), Raman).", "Measured: refractive index 2.04 (cassiterite, at 589 nm, mean over polarisations).", "Measured: refractive index 1.9968 (rutile, tetragonal).", "Measured: refractive index 2 (rutile, approximate).", "Measured: size of the birefringence 0.1 (cassiterite, single crystal, at 589 nm, natural mineral).", "Measured: size of the birefringence 0.098 (cassiterite, at 589 nm).", "Measured: size of the birefringence 0.096 (cassiterite, at 589 nm, mean value, natural mineral).", "Measured: static permittivity 12.6.", "Measured: static permittivity 13 (cassiterite, natural mineral grains).", "Measured: static permittivity 14 (cassiterite, natural mineral grains)."], "structure": {"cell": {"a": 4.76, "c": 3.201}, "sites": [["Sn", "2a", 0, 0, 0], ["O", "4f", 0.3059, 0.3059, 0]], "relaxed_in": "r²SCAN", "starting_structure": "a measured one from the Crystallography Open Database"}, "ground_state": {"method": "r²SCAN", "program": "dft", "energy_above_hull_meV_per_atom": 0, "magnetic_order": "none"}, "notes_on_the_results": {"notes": ["Of the 7.03 that the ions add to the mean permittivity, 3.25 comes from the vibration at 241 cm⁻¹ (kinetic energy 74% O and 26% Sn), 1.74 from that at 460 cm⁻¹ (79% O and 21% Sn) and 1.16 from that at 598 cm⁻¹ (93% O). The polar vibrations' mean frequency, weighted by what each adds and taken over inverse squares, is 300 cm⁻¹.", "The lowest optical vibration's kinetic energy is 100% O, and the highest one's 100% O.", "The structure's symmetry forbids piezoelectricity."]}, "run_times": {"this_property": ["r²SCAN DFPT Γ-point phonons, permittivity and Born charges with their ground state (6 atoms, 192 k-points, 768-point k-mesh for the field's response in a reduced basis): 4.8 min on 4 vCPUs (Intel Xeon)."]}}